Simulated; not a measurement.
{"material": "amorphous Sb₁₇Ge₁₅Te₄₇S₂₁", "family": "selector and phase-change alloys", "design": {"base": "Te", "second": "Sb", "second_percent": 17, "third": "Ge", "third_percent": 15, "fourth": "S", "fourth_percent": 21}, "nominal_atomic_percent": {"Ge": 15.0, "S": 21.0, "Sb": 17.0, "Te": 47.0}, "method": "A learned potential (a NEP) cooled 6 melts of about 100 atoms (starting temperature 1200 K) at 0.7 K/ps, under 0.3 GPa, and another, PET-MAD, annealed them. r²SCAN+rVV10 then relaxed each glass's atoms and volume at 0 K. The melts were cooled under a load, which was chosen to bring six trial glasses near their measured densities. So fast a quench leaves more disorder than a real glass has, and the composition may really crystallise or unmix. VASP then calculated the cells in r²SCAN+rVV10 at one k-point, without spin. A learned potential proposes how the ions follow a strain or a field, and directions in which it slides are pinned. That can leave one cell's modulus a fifth too high. The moduli are Voigt's averages, an upper bound. Neighbours are counted within 0.4 Å of the sum of their covalent radii but not across four-membered rings, and their means are over the atoms. The mean bond length averages each kind of bond's median. The formation energy is from the elements' crystals and molecules, with no correction. The electrons' responses are plain r²SCAN's. The spectrum is of independent electrons on a finer mesh, with the empty bands raised by HSE06's shift. Tauc's line is fitted where α is 100,000 to 400,000 per cm. The index is at 1550 nm, from that spectrum alone. The index leaves out the defects' absorption, below the Tauc gap or under 0.25 eV in r²SCAN. A nearly gapless cell's index can be a fifth from the others'.", "check_against_measurements": {"summary": "Against measurements on chalcogenide films and glasses, this method's mean error, and its root-mean-square error in a change, were: density 3% low and 4% (32 cases, and 1 with no value); Young's modulus 14% low and 20% (32 cases); index 7% high and 11% (18 cases); dielectric constant κ 4% high and 24% (8 cases, and 2 with no value); Tauc gap 22% low and 29% (27 cases). Over amorphous materials of all sorts, they were 1% high and 2% for 50 bond lengths, and 1% high and 13% for 53 coordination numbers. Between like materials the Tauc gap did no better than predicting no change. There were too few cases to judge dielectric constant κ. No formation energy or thermal conductivity was compared.", "properties": {"density": {"bar": "met", "least_change_taken_as_resolved": "10%"}, "Young's modulus": {"bar": "missed, with an error in a change of 20%, against a bar of 13% and 44% for predicting no change", "least_change_taken_as_resolved": "22%"}, "refractive index": {"bar": "missed, with an error in a change of 11%, against a bar of 3.5% and 22% for predicting no change", "least_change_taken_as_resolved": "13%"}, "mean bond length": {"bar": "missed, with an error in a change of 2.7% among films, against a bar of 2% and 22% for predicting no change", "least_change_taken_as_resolved": "4%"}, "mean coordination number": {"bar": "missed, with an error in a change of 13% (15% among films), against a bar of 10% and 69% for predicting no change", "least_change_taken_as_resolved": "17%"}}, "failed": {"Tauc gap, between like materials": "an error in a change of 29%, against a bar of 9% and 24% for predicting no change"}}, "remarks": ["Tauc's line is fitted to the cells' mean r²SCAN spectrum of independent electrons, raised by that much, where α is 100,000 to 400,000 cm⁻¹."], "density_g_per_cm3": {"mean": 4.966, "standard_error": 0.023, "cells": 6}, "youngs_modulus_gpa": {"mean": 18.626, "standard_error": 0.665, "cells": 6}, "refractive_index": {"mean": 3.613, "standard_error": 0.045, "cells": 4}, "static_dielectric_constant": {"mean": 21.918, "standard_error": 1.747, "cells": 3}, "tauc_gap_ev": {"mean": 0.862, "standard_error": 0.067, "cells": 4}, "mean_coordination": {"mean": 2.547, "standard_error": 0.018, "cells": 6}, "mean_bond_length_angstrom": {"mean": 2.634, "standard_error": 0.008, "cells": 6}, "formation_energy_ev_per_atom": {"mean": -0.057, "standard_error": 0.002, "cells": 6}, "neighbours": {"Ge": {"Ge": {"number": 0.089, "median_distance_angstrom": 2.517}, "S": {"number": 1.667, "median_distance_angstrom": 2.246}, "Te": {"number": 2.056, "median_distance_angstrom": 2.626}}, "S": {"Ge": {"number": 1.19, "median_distance_angstrom": 2.246}, "Sb": {"number": 0.833, "median_distance_angstrom": 2.495}}, "Sb": {"S": {"number": 1.029, "median_distance_angstrom": 2.495}, "Te": {"number": 2.176, "median_distance_angstrom": 2.905}}, "Te": {"Ge": {"number": 0.656, "median_distance_angstrom": 2.626}, "Sb": {"number": 0.787, "median_distance_angstrom": 2.905}, "Te": {"number": 0.681, "median_distance_angstrom": 2.787}}}, "spectrum": {"note": "Near and below the gap it includes the defect states that so fast a quench leaves.", "photon_energy_ev": [0.4, 0.9, 1.4, 1.9, 2.4, 2.9, 3.4, 3.9], "epsilon_2": [0.0, 0.098, 4.291, 8.868, 11.538, 13.203, 12.777, 11.566]}, "notes_on_the_results": {"remarks": ["Cell 2 gave no response to a field. Its Born charges missed their sum rule by over 0.1 e an atom, as a stalled run's can, and it is left out.", "HSE06's highest filled and lowest empty levels at Γ, which may be a defect's, lie 0.84, 0.99, 1.09, 0.92 eV apart in the cells. It puts the six levels on each side of the gap 0.37 eV further apart, on average, than r²SCAN does.", "The cells' own indices are 3.601, 3.737, 3.531, 3.579, and those cells' mean density is 4.964 g/cm³."]}, "run_times": ["melt and quench on a learned NEP in LAMMPS, and an anneal on PET-MAD-S 1.6, 6 runs (98 to 102 atoms): 1,481 to 1,563 s each on 4 vCPUs (AMD EPYC).", "r²SCAN+rVV10 relaxation in VASP, 6 runs (98 to 102 atoms): 431 to 2,203 s each on 16 vCPUs (Intel Xeon).", "r²SCAN response to a field in VASP, 4 runs (98 to 102 atoms): 1,371 to 12,313 s each on 16 vCPUs (AMD EPYC, Intel Xeon).", "r²SCAN+rVV10 force constants in VASP, 3 runs (98 to 102 atoms): 508 to 879 s each on 16 vCPUs (AMD EPYC, Intel Xeon).", "r²SCAN+rVV10 elastic constants in VASP, 6 runs (98 to 102 atoms): 858 to 1,607 s each on 16 vCPUs (AMD EPYC, Intel Xeon).", "HSE06 levels in VASP, 4 runs (98 to 102 atoms): 191 to 247 s each on 16 vCPUs (Intel Xeon).", "r²SCAN optical spectrum in VASP, 4 runs (98 to 102 atoms): 481 to 711 s each on 16 vCPUs (Intel Xeon)."]}